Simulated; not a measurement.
{"formula": "Rb3SeF", "space_group": "Pm-3m", "property": "electric field gradients and quadrupole couplings", "method": {"name": "r²SCAN+rVV10", "program": "dft", "known_error": "In our tests on 74 crystals, 83 quadrupole couplings of various elements lay typically 10% from the measured ones, and within 25% four times in five, though small ones can be far off."}, "notes": ["The gradients are for atoms at rest. Vzz is the tensor's principal value of largest size. A coupling is the size of eQVzz/h, for the isotope's tabulated quadrupole moment Q (Stone, IAEA, INDC(NDS)-0833, 2021).", "The remaining notes are on the crystal's structure and ground state.", "The gap in r²SCAN+rVV10 is typically 20 to 30% too narrow, by our tests."], "values": {"sites": {"Rb": {"Vzz_1e21_V_per_m2": -5.48, "asymmetry": 0.0, "Vzz_axis": "along ⟨100⟩ (towards a neighbouring F)", "isotope": "87Rb", "quadrupole_coupling_size_MHz": 17.7, "highest_NQR_line_MHz": 8.85}, "Se": {"Vzz_1e21_V_per_m2": 0.0}, "F": {"Vzz_1e21_V_per_m2": 0.0}}}, "structure": {"cell": {"a": 5.325}, "sites": [["Rb", "3c", 0, 0.5, 0.5], ["Se", "1a", 0, 0, 0], ["F", "1b", 0.5, 0.5, 0.5]], "relaxed_in": "r²SCAN+rVV10", "starting_structure": "a calculated one from the Alexandria database"}, "ground_state": {"method": "r²SCAN+rVV10", "program": "dft", "energy_above_hull_meV_per_atom": 0, "magnetic_order": "none"}, "notes_on_the_results": {"notes": ["Among the atoms of Rb, Vzz lies along 3 different directions."]}, "run_times": {"this_property": ["r²SCAN+rVV10 single point with electric field gradients (5 atoms, 256 k-points): 8 s on 4 vCPUs (Intel Xeon)."]}}